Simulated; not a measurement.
{"formula": "HfCrMn", "space_group": "Imma", "property": "relaxed structure and formation energy", "method": {"name": "r²SCAN", "program": "dft", "known_error": "On magnetic metals in our tests, it missed measured formation enthalpies by 0.08 eV per atom and volumes by 2% on average. Its competing phases and elements may have used any of our builds. Put on one zero, their energies agreed within 0.13 meV per atom in nine of ten, but about one magnetic run in fifty ended in another state."}, "notes": ["A learned potential took the relaxation's first steps, and DFT finished it. No distortion of lower symmetry was looked for, except any that an order of spins or orbitals brings, so the crystal may be unstable against one.", "The values with spin–orbit coupling rest on a further run, with no atom moved and the spins started along c. All the others leave it out.", "The hull is built from a list of measured and predicted phases of these elements, in the same method. Most of those were relaxed by a learned potential and then loosely by DFT, which in a few left the potential's cell as it was.", "In our tests the cohesive energies of 22 transition metals missed by 0.4 eV per atom on average, and a compound carries its elements' errors in proportion.", "The states at the Fermi level are averaged over about 0.1 eV.", "r²SCAN puts the magnetic metals Cr, Fe and Co too low in energy beside many of their compounds, so one that has been made can seem unstable, most of all where that element is among its competing phases. In our tests, the formation energies of CoSb, Co₂P, Zr₂Co, HfCo₂, FeGe, FeSi and Cr₃Si lay about 0.1 to 0.2 eV per atom above measured ones, but those of Pt's alloys with Cr or Fe (CrPt₃, FePt, FePt₃ and Fe₃Pt) lay about as far below.", "r²SCAN can give a metal moments that are too large, or that the real one lacks, and can choose the wrong order.", "r²SCAN's large moments on Cr made several metals' volumes over 5% too large in our tests."], "structure": {"cell": {"a": 5.276, "b": 5.169, "c": 6.977}, "sites": [["Hf", "4e", 0, 0.25, 0.6254], ["Cr", "4c", 0.25, 0.25, 0.25], ["Mn", "4a", 0, 0, 0]], "relaxed_in": "r²SCAN", "before_relaxation": {"source": "a calculated one from the Open Quantum Materials Database", "space_group": "Imma", "cell": {"a": 4.881, "b": 5.081, "c": 6.944}, "sites": [["Hf", "4e", 0, 0.25, 0.6246], ["Cr", "4c", 0.25, 0.25, 0.25], ["Mn", "4a", 0, 0, 0]]}}, "values": {"formation_energy_eV_per_atom": -0.058, "energy_above_hull_meV_per_atom": 38, "cohesive_energy_eV_per_atom": 4.42, "band_gap_eV": 0.0, "states_at_fermi_level_per_eV_per_atom": 0.81, "unenhanced_sommerfeld_coefficient_mJ_per_K2_per_mol_of_atoms": 1.91, "density_g_per_cm3": 9.96, "volume_Å3_per_atom": 15.85, "magnetic_order": "ferrimagnetic", "kind_of_order_is_decided_in_this_method": true, "net_moment_μB_per_formula_unit": 0.05, "formation_energy_with_spin_orbit_eV_per_atom": -0.062, "band_gap_with_spin_orbit_eV": 0.0, "states_at_fermi_level_with_spin_orbit_per_eV_per_atom": 0.77, "dimensions_of_bonding": 3, "is_polar": false, "nearest_neighbours_Å": {"Cr–Mn": 2.54, "Hf–Mn": 2.92}, "neighbours": {"Hf": "6 Mn (2 at 2.92 and 4 at 3.06 Å), 6 Cr (2 at 2.93 and 4 at 3.03 Å) and 4 Hf (2 at 3.12 and 2 at 3.16 Å)", "Cr": "4 Mn at 2.54 Å, 2 Cr at 2.64 Å and 6 Hf (2 at 2.93 and 4 at 3.03 Å) [icosahedron]", "Mn": "4 Cr at 2.54 Å, 2 Mn at 2.58 Å and 6 Hf (2 at 2.92 and 4 at 3.06 Å) [icosahedron]"}, "lowest_mixture_of_other_formulas": [{"formula": "Hf2CrMn3", "space_group": "R-3m", "share_of_atoms": 0.667, "formation_energy_eV_per_atom": -0.144, "structure_is_from": "Alexandria"}, {"formula": "Cr", "share_of_atoms": 0.222}, {"formula": "Hf", "share_of_atoms": 0.111}], "energy_above_that_mixture_meV_per_atom": 38}, "notes_on_the_results": {"notes": ["The formation energy is relative to hcp Hf, antiferromagnetic bcc Cr and antiferromagnetic δ-Mn (lower in r²SCAN than its usual form).", "Another structure of this formula, one built by analogy with a form of TiCrMn, in space group Amm2, lies 11 meV per atom above the crystal."]}, "run_times": {"relaxation_and_ground_state": ["The learned potential PET-OMat, first guess at the structure, which DFT may not use (6 atoms): 9 s on 4 vCPUs (AMD EPYC).", "r²SCAN single point, 4 runs (6 atoms, spin-polarised): from 30 s (5×5×5 k-mesh) to 64 s (8×8×8 k-mesh, light settings) on 4 vCPUs (AMD EPYC), summing to 3.0 min.", "r²SCAN single point, 3 runs (spin-polarised, light settings): from 57 s to 3.5 min (both of those: 12 atoms, 256 k-points) on 16 vCPUs (AMD EPYC), summing to 6.2 min.", "r²SCAN relaxation, 5 runs (spin-polarised): from 15 s (6 atoms, 7×7×7 k-mesh, 7 steps) to 79 s (12 atoms, 216 k-points, 7 steps) on 16 vCPUs (AMD EPYC), summing to 3.4 min.", "r²SCAN single point, 9 runs (6 atoms): from 10 s (8×8×8 k-mesh, light settings) to 43 s (10×10×10 k-mesh, spin-polarised) on 4 vCPUs (AMD EPYC), summing to 3.3 min.", "r²SCAN single point, 17 runs (spin-polarised): from 14 s (6 atoms, 432 k-points, light settings) to 40 s (6 atoms, 10×10×10 k-mesh) on 16 vCPUs (AMD EPYC), summing to 5.6 min.", "r²SCAN single point, with its SCF unconverged (6 atoms, 8×8×8 k-mesh, spin-polarised, light settings): 5.6 min on 4 vCPUs (AMD EPYC).", "r²SCAN single point with band energies (6 atoms, 10×10×10 k-mesh, bands at 371 k-points, spin-polarised): 26 s on 16 vCPUs (AMD EPYC).", "r²SCAN single point with density of states (6 atoms, 6×6×6 k-mesh, 12×12×12 k-mesh for the density of states, spin-polarised): 12 s on 16 vCPUs (AMD EPYC).", "r²SCAN+SOC single point with density of states (6 atoms, 6×6×6 k-mesh, 12×12×12 k-mesh for the density of states): 99 s on 16 vCPUs (AMD EPYC).", "Together these used 5.5 vCPU-hours."]}}